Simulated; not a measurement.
{"film": "amorphous InGaZnO₄ of low density (5.24 g/cm³)", "defect": "one N in place of an O", "method": "Plane-wave PAW DFT in our DFT code, at the one k-point (¼, ¼, ¼) and at the film's own fixed lattice. r²SCAN found the structures, with the middle of a smooth cutoff at 330 eV in the searches and then at 540 eV. HSE06, DD-PBE0 and HISS are single points at those structures, at 510 eV. DD-PBE0 has 1/ε∞ = 0.307 of exact exchange, by the film's calculated ε∞, and HISS is a double range-separated hybrid. An even number of electrons was relaxed without spin, and then tested for a lower magnetic state in r²SCAN, but not in the hybrids. \"HSE06, relaxed\" is no single point, but has each structure converged again in HSE06. At each charge DFT relaxed starting structures about the site. Where a first round of those gave a form of the wanted sort, with an even number of electrons, a learned potential proposed more. The lowest form of that sort was taken, which needn't be the lowest in the cell. Where hops were searched, it then settled, step by step, into any lower minimum that it reaches with its charge kept, either over less than 0.2 eV or, if that minimum is no hop away, by a way no higher than its lowest hop. The film wasn't annealed about it. At −1 it's the ion N³⁻ at the chosen O's site, or within 2.5 Å of it. At 0 that N has one hole, and at +1 it's bonded to a neighbouring O, wherever the two then lie. A lone N with two holes, or one that is bonded to several O, wasn't searched. A single hole counts as trapped if two atoms have at least 0.45 of its spin in r²SCAN, by Hirshfeld's moments. r²SCAN tends to spread a hole, and to distort the film too little about it. It may find none where a hybrid would, and the hybrids' single points may bind one too weakly. That, or a missed form, would make the correlation energy U too low. A formation energy has the Fermi level at the same method's conduction edge, counts N from ½N₂ and O from ½O₂ at rest, and has Kumagai and Oba's correction for a charge's images. A level (q/q′) is the Fermi level at which those charges' lowest forms tie. Unless they say otherwise, levels are counted from the same method's conduction edge in the perfect cell, with its atoms at rest, so a positive one is in the band. The valence edge is that cell's highest filled level, and a level under it means that the holes would rather be in the band. Two charges' forms may lie at different places, and what is calculated from both then includes the energy of that move. A site that has no such form, as one that traps nothing, has no value. Two sites that lead to one form count once. Each quantity is over the sites that have it in all the methods shown, if there are at least four, and a method that lacks over a fifth of its sites isn't shown. Any groups are by the metals about the defect's anion, or for a level or a filling about the O that was taken out.", "film's_making": "The film is modelled by 8 cubic, periodic and stoichiometric cells of 168 atoms, with no surface and no hydrogen of their own. A learned potential cooled each from a melt, at 10 K/ps from 1,900 to 700 K, in a swollen box that it then released, which left it less dense, with wider voids. r²SCAN relaxed the cells to zero pressure, though a cube keeps a shear stress of about 1 GPa, and aged them: it put a vacancy (neutral, and +2) or a proton at each O, or a hydride beside each metal atom, relaxed, undid that and relaxed again, and kept any form that was over 0.04 eV lower with no O–O or metal–metal bond. A wider search can still find lower ones. A sputtered or ALD film isn't made so, and its structure may differ.", "known_errors": {"levels": "At 30 sites of ten such defects in three compositions, r²SCAN's search was repeated with up to twice the starts and other random shakes. Of their 55 forms, 51 kept their energy within 0.05 eV. The other four differed by 0.3 to 0.5 eV (20 to 35% of r²SCAN's mean gap), two each way, so a search can miss a lower form. In cells four times as large, relaxed again in r²SCAN at the lower cutoff and with no new search, 55 formation energies moved by 0.13 eV, and 39 levels by 0.12 (root mean squares; both about 9% of that gap). Those of charged added O, of two holes and of two trapped electrons moved by up to 0.5. At the same structures, 16 r²SCAN levels differed in VASP by 0.04 eV, and 47 formation energies by 0.08 (root mean squares; 3 and 6% of that gap). From each method's conduction edge, 27 two-electron levels of added O, and of N, F or Cl in an O's place, lay on average 0.60 eV higher in r²SCAN than in the RPA with G₀W₀'s edge, and 0.42 higher in HSE06 (20 and 14% of G₀W₀'s gap). DD-PBE0's and HISS's differed from the RPA's by 2 and 4% of it (root mean squares)."}, "lab_check": {"levels": "No energy or level of this defect in an amorphous film was compared with a measurement, so those and their trends with composition are unchecked. In crystals, the enthalpies of making Zn₃N₂, GaN and InN from their metals' oxides and N₂, with O₂ given off, were compared with measured ones, at 298 K and with r²SCAN's harmonic modes. HSE06's were 8% too low (0.39 eV for each N; a root mean square), which misses our bar of 0.2 eV, DD-PBE0's 8%, r²SCAN's 6% and HISS's 3%. HSE06's changes between metals were off by 22% of the measured changes, within our bar of 50%. In crystalline ZnO, the (0/−1) level's depth under the conduction edge was compared with a measured optical threshold. HSE06's was 45% too shallow (0.95 eV), which misses our bar of 0.3 eV, r²SCAN's 72%, DD-PBE0's 30% and HISS's 27%, though a threshold can overstate a level's depth. There HSE06 puts most of the neutral form's hole on N, as is observed. The level's change between oxides is unchecked. HSE06's gap of amorphous InGaZnO₄ is 21% under measured ones, and DD-PBE0's and HISS's are 8 to 9% over."}, "density_g/cm³": 5.24, "sites": "16 in 8 cells, each an O that was chosen at random, apart from its cell's others", "mean_gap_eV": {"r²SCAN": 1.39, "HSE06": 2.52, "DD-PBE0": 3.78, "HISS": 3.4, "HSE06, relaxed": 2.58}, "sites_with_a_form_from_r²SCAN's_search,_by_charge": {"+1": 16, "0": 16, "−1": 16}, "sites_with_both_even_charges,_by_the_stablest_at_the_conduction_edge": {"r²SCAN": {"−1": 15, "0": 1}, "HSE06": {"−1": 16}, "DD-PBE0": {"−1": 16}, "HISS": {"−1": 16}, "HSE06, relaxed": {"−1": 16}}, "the level (+1/−1) from the conduction edge, in eV": {"sites": 16, "mean": {"r²SCAN": -0.86, "HSE06": -1.07, "DD-PBE0": -1.6, "HISS": -1.47, "HSE06, relaxed": -1.1}, "standard_deviation": {"r²SCAN": 0.22, "HSE06": 0.23, "DD-PBE0": 0.24, "HISS": 0.26, "HSE06, relaxed": 0.23}, "least": {"r²SCAN": -1.28, "HSE06": -1.47, "DD-PBE0": -2.0, "HISS": -1.91, "HSE06, relaxed": -1.49}, "most": {"r²SCAN": -0.52, "HSE06": -0.68, "DD-PBE0": -1.17, "HISS": -0.94, "HSE06, relaxed": -0.72}, "HSE06's_mean_by_the_metals": {"Ga2Zn": "-0.96 at 6 sites", "InGaZn": "-1.37 at 3 sites"}}, "the level (+1/0) from the conduction edge, in eV": {"sites": 16, "mean": {"r²SCAN": -1.22, "HSE06": -1.31, "DD-PBE0": -1.9, "HISS": -1.89, "HSE06, relaxed": -1.35}, "standard_deviation": {"r²SCAN": 0.34, "HSE06": 0.37, "DD-PBE0": 0.4, "HISS": 0.45, "HSE06, relaxed": 0.36}, "least": {"r²SCAN": -1.77, "HSE06": -1.92, "DD-PBE0": -2.53, "HISS": -2.62, "HSE06, relaxed": -1.95}, "most": {"r²SCAN": -0.54, "HSE06": -0.55, "DD-PBE0": -1.04, "HISS": -0.84, "HSE06, relaxed": -0.58}, "HSE06's_mean_by_the_metals": {"Ga2Zn": "-1.35 at 6 sites", "InGaZn": "-1.77 at 3 sites"}}, "the level (0/−1) from the conduction edge, in eV": {"sites": 16, "mean": {"r²SCAN": -0.5, "HSE06": -0.83, "DD-PBE0": -1.3, "HISS": -1.04, "HSE06, relaxed": -0.86}, "standard_deviation": {"r²SCAN": 0.3, "HSE06": 0.35, "DD-PBE0": 0.37, "HISS": 0.4, "HSE06, relaxed": 0.35}, "least": {"r²SCAN": -1.0, "HSE06": -1.37, "DD-PBE0": -1.87, "HISS": -1.68, "HSE06, relaxed": -1.4}, "most": {"r²SCAN": 0.07, "HSE06": -0.16, "DD-PBE0": -0.62, "HISS": -0.31, "HSE06, relaxed": -0.2}, "HSE06's_mean_by_the_metals": {"Ga2Zn": "-0.56 at 6 sites", "InGaZn": "-0.98 at 3 sites"}}, "the level (+1/−1) over the valence edge, in eV": {"sites": 16, "mean": {"r²SCAN": 0.53, "HSE06": 1.46, "DD-PBE0": 2.18, "HISS": 1.94, "HSE06, relaxed": 1.48}, "standard_deviation": {"r²SCAN": 0.23, "HSE06": 0.24, "DD-PBE0": 0.24, "HISS": 0.26, "HSE06, relaxed": 0.25}, "least": {"r²SCAN": 0.12, "HSE06": 1.04, "DD-PBE0": 1.73, "HISS": 1.45, "HSE06, relaxed": 1.01}, "most": {"r²SCAN": 0.8, "HSE06": 1.74, "DD-PBE0": 2.5, "HISS": 2.34, "HSE06, relaxed": 1.76}, "HSE06's_mean_by_the_metals": {"Ga2Zn": "1.53 at 6 sites", "InGaZn": "1.23 at 3 sites"}}, "the level (+1/0) over the valence edge, in eV": {"sites": 16, "mean": {"r²SCAN": 0.17, "HSE06": 1.22, "DD-PBE0": 1.88, "HISS": 1.51, "HSE06, relaxed": 1.24}, "standard_deviation": {"r²SCAN": 0.34, "HSE06": 0.37, "DD-PBE0": 0.39, "HISS": 0.44, "HSE06, relaxed": 0.37}, "least": {"r²SCAN": -0.34, "HSE06": 0.55, "DD-PBE0": 1.2, "HISS": 0.73, "HSE06, relaxed": 0.54}, "most": {"r²SCAN": 0.82, "HSE06": 1.87, "DD-PBE0": 2.63, "HISS": 2.45, "HSE06, relaxed": 1.9}, "HSE06's_mean_by_the_metals": {"Ga2Zn": "1.14 at 6 sites", "InGaZn": "0.83 at 3 sites"}}, "the level (0/−1) over the valence edge, in eV": {"sites": 16, "mean": {"r²SCAN": 0.89, "HSE06": 1.7, "DD-PBE0": 2.48, "HISS": 2.36, "HSE06, relaxed": 1.72}, "standard_deviation": {"r²SCAN": 0.31, "HSE06": 0.36, "DD-PBE0": 0.38, "HISS": 0.41, "HSE06, relaxed": 0.36}, "least": {"r²SCAN": 0.34, "HSE06": 1.13, "DD-PBE0": 1.88, "HISS": 1.72, "HSE06, relaxed": 1.11}, "most": {"r²SCAN": 1.53, "HSE06": 2.43, "DD-PBE0": 3.23, "HISS": 3.16, "HSE06, relaxed": 2.45}, "HSE06's_mean_by_the_metals": {"Ga2Zn": "1.93 at 6 sites", "InGaZn": "1.62 at 3 sites"}}, "the correlation energy U, which is the second electron's level less the first's, in eV": {"sites": 16, "mean": {"r²SCAN": 0.72, "HSE06": 0.48, "DD-PBE0": 0.6, "HISS": 0.85, "HSE06, relaxed": 0.49}, "standard_deviation": {"r²SCAN": 0.46, "HSE06": 0.55, "DD-PBE0": 0.6, "HISS": 0.68, "HSE06, relaxed": 0.53}, "least": {"r²SCAN": -0.12, "HSE06": -0.4, "DD-PBE0": -0.36, "HISS": -0.31, "HSE06, relaxed": -0.38}, "most": {"r²SCAN": 1.46, "HSE06": 1.38, "DD-PBE0": 1.54, "HISS": 1.9, "HSE06, relaxed": 1.38}, "HSE06's_mean_by_the_metals": {"Ga2Zn": "0.79 at 6 sites", "InGaZn": "0.79 at 3 sites"}}, "the formation energy at charge +1, in eV": {"sites": 16, "mean": {"r²SCAN": 5.71, "HSE06": 5.9, "DD-PBE0": 6.51, "HISS": 6.57, "HSE06, relaxed": 5.94}, "standard_deviation": {"r²SCAN": 0.36, "HSE06": 0.38, "DD-PBE0": 0.4, "HISS": 0.46, "HSE06, relaxed": 0.38}, "least": {"r²SCAN": 4.96, "HSE06": 5.02, "DD-PBE0": 5.51, "HISS": 5.36, "HSE06, relaxed": 5.06}, "most": {"r²SCAN": 6.17, "HSE06": 6.52, "DD-PBE0": 7.13, "HISS": 7.3, "HSE06, relaxed": 6.55}}, "the formation energy at charge 0, in eV": {"sites": 16, "mean": {"r²SCAN": 4.49, "HSE06": 4.6, "DD-PBE0": 4.61, "HISS": 4.68, "HSE06, relaxed": 4.59}, "standard_deviation": {"r²SCAN": 0.15, "HSE06": 0.16, "DD-PBE0": 0.17, "HISS": 0.19, "HSE06, relaxed": 0.16}, "least": {"r²SCAN": 4.21, "HSE06": 4.34, "DD-PBE0": 4.35, "HISS": 4.42, "HSE06, relaxed": 4.32}, "most": {"r²SCAN": 4.75, "HSE06": 4.86, "DD-PBE0": 4.94, "HISS": 5.08, "HSE06, relaxed": 4.82}, "HSE06's_mean_by_the_metals": {"Ga2Zn": "4.56 at 7 sites", "InGaZn": "4.56 at 3 sites"}}, "the formation energy at charge −1, in eV": {"sites": 16, "mean": {"r²SCAN": 3.99, "HSE06": 3.77, "DD-PBE0": 3.31, "HISS": 3.64, "HSE06, relaxed": 3.73}, "standard_deviation": {"r²SCAN": 0.31, "HSE06": 0.33, "DD-PBE0": 0.35, "HISS": 0.38, "HSE06, relaxed": 0.33}, "least": {"r²SCAN": 3.56, "HSE06": 3.27, "DD-PBE0": 2.78, "HISS": 3.04, "HSE06, relaxed": 3.23}, "most": {"r²SCAN": 4.59, "HSE06": 4.4, "DD-PBE0": 3.96, "HISS": 4.33, "HSE06, relaxed": 4.36}, "HSE06's_mean_by_the_metals": {"Ga2Zn": "4.14 at 3 sites", "Ga2Zn2": "3.72 at 3 sites", "In2GaZn": "3.58 at 3 sites", "In2Zn2": "3.69 at 3 sites"}}, "the energy of filling the same site's vacancy from ½N₂, from charge 0 to −1, with electrons at the conduction edge, in eV": {"sites": 15, "mean": {"r²SCAN": 0.34, "HSE06": 0.25, "DD-PBE0": -0.34, "HISS": -0.34, "HSE06, relaxed": 0.21}, "standard_deviation": {"r²SCAN": 0.51, "HSE06": 0.55, "DD-PBE0": 0.56, "HISS": 0.58, "HSE06, relaxed": 0.54}, "least": {"r²SCAN": -0.69, "HSE06": -0.8, "DD-PBE0": -1.4, "HISS": -1.43, "HSE06, relaxed": -0.84}, "most": {"r²SCAN": 1.05, "HSE06": 1.03, "DD-PBE0": 0.46, "HISS": 0.49, "HSE06, relaxed": 0.98}, "HSE06's_mean_by_the_metals": {"Ga2Zn": "0.34 at 5 sites", "InGaZn": "0.21 at 3 sites"}}, "the energy of filling the same site's vacancy from ½N₂, from charge +2 to −1, with electrons at the conduction edge, in eV": {"sites": 14, "mean": {"r²SCAN": 0.32, "HSE06": -0.19, "DD-PBE0": -1.77, "HISS": -1.37, "HSE06, relaxed": -0.31}, "standard_deviation": {"r²SCAN": 0.56, "HSE06": 0.57, "DD-PBE0": 0.56, "HISS": 0.56, "HSE06, relaxed": 0.56}, "least": {"r²SCAN": -0.85, "HSE06": -1.39, "DD-PBE0": -2.94, "HISS": -2.56, "HSE06, relaxed": -1.47}, "most": {"r²SCAN": 1.16, "HSE06": 0.72, "DD-PBE0": -0.85, "HISS": -0.47, "HSE06, relaxed": 0.61}}}